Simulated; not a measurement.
{"formula": "Ca3MgSe4", "space_group": "P4/mmm", "property": "electric field gradients and quadrupole couplings", "method": {"name": "r²SCAN+rVV10", "program": "dft", "known_error": "In our tests on 74 crystals, 83 quadrupole couplings of various elements lay typically 10% from the measured ones, and within 25% four times in five, though small ones can be far off."}, "notes": ["The gradients are for atoms at rest. Vzz is the tensor's principal value of largest size. A coupling is the size of eQVzz/h, for the isotope's tabulated quadrupole moment Q (Stone, IAEA, INDC(NDS)-0833, 2021). A site's number counts its element's sites in the structure's order.", "The remaining notes are on the crystal's structure and ground state.", "The gap in r²SCAN+rVV10 is typically 20 to 30% too narrow, by our tests."], "structure": {"cell": {"a": 4.118, "c": 11.569}, "sites": [["Ca", "1a", 0, 0, 0], ["Ca", "2h", 0.5, 0.5, 0.2546], ["Mg", "1b", 0, 0, 0.5], ["Se", "1c", 0.5, 0.5, 0], ["Se", "1d", 0.5, 0.5, 0.5], ["Se", "2g", 0, 0, 0.2596]], "relaxed_in": "r²SCAN+rVV10", "starting_structure": "a calculated one, made by putting other elements into a structure from the Materials Project or the Crystallography Open Database and relaxing it with the learned potential PET-OMat"}, "values": {"sites": {"Ca1": {"Vzz_1e21_V_per_m2": 1.14, "asymmetry": 0.0, "isotope": "43Ca", "quadrupole_coupling_size_MHz": 1.12, "highest_NQR_line_MHz": 0.241}, "Ca2": {"Vzz_1e21_V_per_m2": -0.24, "asymmetry": 0.0, "isotope": "43Ca", "quadrupole_coupling_size_MHz": 0.232, "highest_NQR_line_MHz": 0.05}, "Mg": {"Vzz_1e21_V_per_m2": -0.66, "asymmetry": 0.0, "Vzz_axis": "along c (towards a neighbouring Se)", "isotope": "25Mg", "quadrupole_coupling_size_MHz": 3.16, "highest_NQR_line_MHz": 0.947}, "Se1": {"Vzz_1e21_V_per_m2": 0.04, "asymmetry": 0.0}, "Se2": {"Vzz_1e21_V_per_m2": -11.9, "asymmetry": 0.0}, "Se3": {"Vzz_1e21_V_per_m2": 6.35, "asymmetry": 0.0}}}, "ground_state": {"method": "r²SCAN+rVV10", "program": "dft", "energy_above_hull_meV_per_atom": 34, "magnetic_order": "none"}, "run_times": {"this_property": ["r²SCAN+rVV10 single point with electric field gradients (8 atoms, 196 k-points): 8 s on 4 vCPUs (AMD EPYC)."]}}